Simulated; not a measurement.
{"formula": "Mg6AuSn", "space_group": "P4/mmm", "property": "plasma frequency and Fermi velocity", "method": {"name": "r²SCAN", "program": "The DFT code and BoltzTraP2 26.3.1", "known_error": "In our tests on 28 metals, its plasma frequencies missed the measured ones by 13% in the median and were mostly too high, most of all in the magnets Fe and FeSn, at 1.7 and 2.6 times the measured."}, "notes": ["BoltzTraP2 interpolated the bands from 792 irreducible k-points. The sums over the Fermi surface are at 300 K, without spin–orbit coupling. The plasma frequency is Drude's, unscreened. All electrons are taken to have one mean free path λ, which isn't calculated. Correlations that make electrons heavier are left out."], "values": {"plasma_frequency_eV": 6.44, "rms_fermi_velocity_1e5_m_per_s": 9.86, "resistivity_times_mean_free_path_1e-16_ohm_m2": 12.4, "lowest_plasma_frequency_eV": 6.38, "highest_plasma_frequency_eV": 6.56, "resistivity_times_mean_free_path_along_best_axis_1e-16_ohm_m2": 12.0, "resistivity_times_mean_free_path_along_worst_axis_1e-16_ohm_m2": 12.5}, "structure": {"cell": {"a": 4.333, "c": 8.724}, "sites": [["Mg", "1a", 0, 0, 0], ["Mg", "1b", 0, 0, 0.5], ["Mg", "4i", 0, 0.5, 0.2354], ["Au", "1c", 0.5, 0.5, 0], ["Sn", "1d", 0.5, 0.5, 0.5]], "relaxed_in": "r²SCAN", "starting_structure": "a calculated one from the Alexandria database"}, "ground_state": {"method": "r²SCAN", "program": "dft", "energy_above_hull_meV_per_atom": 82, "magnetic_order": "none"}, "notes_on_the_results": {"notes": ["The plasma frequency is 6.38 eV in the ab plane and 6.56 along c, with a root mean square of 6.44. On their own k-mesh, these sums have 0.33 states per eV and atom at the Fermi level.", "The resistivity times λ is 12.5 × 10⁻¹⁶ Ω m² in the ab plane and 12.0 along c, with a harmonic mean of 12.4."]}, "run_times": {"this_property": ["r²SCAN single point with band energies, 2 runs (8 atoms, 294 k-points): 10 s (bands at 56 k-points) and 15 s (bands at 126 k-points) on 4 vCPUs (AMD EPYC).", "r²SCAN single point with band energies, 5 runs (8 atoms, 294 k-points): from 9 s (bands at 312 k-points) to 11 s (bands at 792 k-points) on 16 vCPUs (AMD EPYC), summing to 48 s.", "BoltzTraP2, band interpolation and Boltzmann transport, 4 runs (8 atoms, 6 bands): from 14 s (56 irreducible k-points) to 20 s (792 irreducible k-points) on 4 vCPUs (AMD EPYC), summing to 70 s.", "Together these used 19 vCPU-minutes."]}}